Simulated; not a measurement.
{"material": "amorphous Si₃₇Ti₃₂Nb₃₁ oxide", "nominal_atomic_percent": {"Nb": 9.83, "O": 68.3, "Si": 11.73, "Ti": 10.14}, "how_its_cells_were_made": "The learned potential PET-MAD-S 1.6 cooled 6 melts of about 101 atoms (starting temperature 3600 to 4300 K) at 80 to 94 K/ps, with its pressure corrected to DFT's, to 45% of their starting temperature, and then to 300 K in a few ps. VASP, in r²SCAN+rVV10 without spin, then relaxed each glass's atoms and volume at 0 K. Springs kept the hot anions from pairing. So fast a quench leaves more disorder than a real glass has, and the composition may really crystallise or unmix.", "cell": "Number 4 of 6. One cell's values scatter about the glass's.", "atoms_in_the_cell": {"Nb": 10, "O": 69, "Si": 12, "Ti": 10}, "structure": {"method": "A learned potential's quench, last relaxed in r²SCAN+rVV10 by our DFT code.", "cubic_cell_side_angstrom": 11.107, "positions_angstrom": {"Nb": [[7.52, 10.82, 9.01], [2.34, 9.4, 3.86], [4.8, 0.65, 8.25], [2.77, 1.07, 5.44], [10.17, 8.75, 2.34], [5.91, 8.67, 3.05], [3.34, 2.4, 10.76], [9.31, 5.28, 0.49], [2.09, 9.37, 9.24], [5.85, 2.0, 3.32]], "O": [[10.16, 5.96, 5.32], [1.47, 5.17, 4.89], [4.11, 0.87, 0.61], [10.05, 5.14, 2.73], [2.63, 2.85, 4.86], [3.74, 4.03, 0.37], [8.2, 6.91, 7.27], [9.84, 8.2, 8.79], [9.24, 7.5, 3.49], [2.21, 6.18, 0.8], [6.48, 3.22, 1.7], [5.02, 9.75, 1.46], [0.82, 8.47, 2.53], [1.13, 6.56, 7.02], [7.75, 5.61, 1.54], [4.29, 1.22, 3.76], [1.79, 2.8, 9.76], [3.46, 10.16, 5.4], [9.99, 10.14, 3.6], [5.88, 6.04, 8.6], [2.16, 5.79, 9.35], [2.96, 8.03, 8.2], [3.63, 5.58, 7.22], [10.14, 9.76, 0.48], [11.09, 4.23, 6.97], [8.75, 3.29, 6.17], [6.81, 1.08, 8.05], [5.7, 3.95, 3.89], [1.64, 1.26, 6.93], [1.4, 0.05, 4.52], [7.61, 0.79, 10.92], [9.76, 8.73, 6.1], [5.31, 10.0, 7.38], [4.58, 2.21, 9.35], [8.77, 4.36, 8.44], [6.22, 9.55, 4.65], [2.63, 4.42, 2.7], [6.82, 0.77, 2.12], [3.95, 8.42, 3.62], [3.2, 10.95, 8.77], [0.44, 3.12, 3.56], [2.6, 10.49, 2.3], [7.93, 5.12, 4.18], [0.78, 9.97, 8.11], [4.32, 1.33, 6.59], [10.28, 2.22, 8.31], [1.83, 1.97, 1.0], [8.48, 3.68, 11.09], [2.94, 9.66, 10.96], [9.46, 10.97, 9.32], [7.39, 9.3, 1.98], [10.87, 3.71, 1.01], [1.07, 8.72, 5.06], [4.74, 5.79, 1.83], [1.08, 8.0, 10.24], [7.74, 9.24, 10.55], [5.81, 10.61, 9.91], [8.37, 6.43, 10.18], [6.16, 4.73, 6.49], [9.68, 7.36, 0.96], [9.03, 2.65, 2.6], [0.63, 0.43, 10.14], [9.96, 1.35, 0.5], [10.36, 0.27, 6.39], [10.96, 5.71, 10.62], [5.25, 7.32, 6.28], [6.34, 6.97, 3.38], [6.88, 1.98, 4.84], [7.85, 9.5, 7.7]], "Si": [[9.3, 5.98, 3.97], [10.38, 3.51, 2.55], [5.21, 5.93, 7.11], [3.3, 5.18, 1.45], [2.47, 6.47, 7.92], [9.73, 3.48, 7.46], [3.59, 10.5, 1.04], [10.26, 0.03, 10.72], [1.82, 3.9, 3.97], [0.4, 5.49, 6.06], [8.96, 8.35, 7.42], [1.3, 6.43, 10.57]], "Ti": [[7.7, 5.8, 8.58], [6.68, 10.49, 0.7], [0.16, 0.68, 7.85], [4.96, 9.11, 5.95], [7.97, 2.21, 1.06], [0.53, 2.29, 11.03], [7.2, 3.77, 5.34], [6.32, 5.18, 2.59], [9.21, 8.24, 10.49], [10.78, 9.98, 5.26]]}}, "density": {"method": "The volume that VASP's r²SCAN+rVV10 gave after the learned potential's quench.", "known_error": "It was 4% from the measured density (root mean square) in 45 oxide glasses and dense films.", "g_per_cm3": 3.45}, "thermal_conductivity": {"method": "Calculated by the harmonic theory of Allen and Feldman, in r²SCAN+rVV10 without spin, by our plane-wave PAW DFT code. That relaxed the cell's atoms again at its volume, to 0.003 eV/Å, and found its force constants by perturbation theory, at 500 eV and Γ. They were interpolated to 4×4×4 wavevectors, with the long-ranged forces of the Born charges. A mode's diffusivity sums its couplings to the others by the heat flux, and we gave that sum's delta function a Gaussian's standard deviation of 1.3 meV, which is four spacings of the lower half of the modes. The modes have Bose–Einstein statistics, and the structure is frozen at every temperature. Anharmonicity, the long free paths of sound waves, any electrons' heat and a film's interfaces are left out.", "known_error": "It usually reads low, and it failed its check on films. For about 55 bulk oxide glasses at room temperature, it gave a median 0.8 of the measured value, and 0.65 to 1.1 for eight in ten. About a quarter of those were measured as diffusivities, which we multiplied by our own heat capacities. For 19 oxide and nitride films the median was 0.8 too, but that range was 0.5 to 1.6, and it predicted the changes between one laboratory's films no better than assuming none. In–Zn and In–Ga–Zn oxides read 0.45 to 0.75, and no oxide of Hf or Zr could be checked. Other temperatures are nearly unchecked, and the cold values can be much lower still, as Si₃N₄'s was at 100 K.", "at_300_k_w_per_m_k": 0.798, "along_x_y_and_z_at_300_k_w_per_m_k": [0.861, 0.735, 0.798], "by_temperature_w_per_m_k": {"100 K": 0.393, "150 K": 0.546, "200 K": 0.656, "250 K": 0.737, "300 K": 0.798, "400 K": 0.88, "500 K": 0.93, "600 K": 0.961}}, "dielectric_response": {"method": "Perturbation theory in r²SCAN+rVV10 by our DFT code, on a shifted 2×2×2 mesh, with the ions' part from the harmonic modes at Γ. One soft mode can dominate that part in a cell.", "known_error": "These weren't themselves checked against measurements. In 356 oxide cells both constants were a median 2% above those of a method in VASP, whose static constant erred by about 25% against measured oxides. That one was 1.6 to 1.8 times too high for five of nine films with much La or Zr, and only 0.4 to 0.6 of the four highest measured constants, those of Nb₂O₅, SrTa₂O₆, LaLuO₃ and a bismuth borate.", "electronic_dielectric_constant": 3.72, "static_dielectric_constant": 14.7, "mean_born_charges_e": {"Nb": 5.72, "O": -2.16, "Si": 3.82, "Ti": 4.6}}, "run_times": ["r²SCAN+rVV10 relaxation, perturbation theory with a field and Allen–Feldman sums in our DFT code (101 atoms): 547 s on 16 vCPUs (AMD EPYC)."]}